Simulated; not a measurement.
{"formula": "Cs2Hg(NO3)2", "space_group": "C2/m", "property": "band gap", "method": {"name": "HSE06, without phonons or spin–orbit coupling, but for the values that name the coupling", "program": "dft", "known_error": "In our tests on crystals other than halides to which it gave 4 to 6 eV, HSE06 missed 14 measured band gaps by 0.4 eV on average, nearly always too narrow, and 28 edges of absorption by as much, either way."}, "notes": ["HSE06's band edges were sought on its k-mesh, at points where the ground state's bands lie at or near their edges, and where its own levels pointed to a narrower gap. So a place that symmetry doesn't fix is usually taken from those bands, and is only rough.", "The change that spin–orbit coupling makes to the gap is from HSE06 made self-consistent with it.", "Coordinates of k are in the reciprocal axes of the conventional cell."], "structure": {"cell": {"a": 11.435, "b": 5.708, "c": 8.227, "beta": 119.95}, "sites": [["Cs", "4i", 0.2069, 0, 0.7217], ["Hg", "2a", 0, 0, 0], ["N", "4i", 0.4929, 0, 0.2986], ["O", "4i", 0.3693, 0, 0.1779], ["O", "8j", 0.0547, 0.3097, 0.3578]], "relaxed_in": "r²SCAN", "starting_structure": "a calculated one from the Alexandria database"}, "values": {"band_gap_eV": 4.2, "gap_type": "indirect", "valence_top_at": "zone-boundary point k = (0.5, 0.5, −0.5)", "conduction_bottom_at": "zone-boundary point k = (1, 0, −0.5)", "least_direct_gap_eV": 4.48, "least_direct_gap_at": "near k = (0.2, 0.55, −0.15)", "band_gap_with_spin_orbit_eV": 4.19, "least_direct_gap_with_spin_orbit_eV": 4.46}, "ground_state": {"method": "r²SCAN", "program": "dft", "energy_above_hull_meV_per_atom": 49, "band_gap_eV": 3.44, "band_gap_with_spin_orbit_eV": 3.42, "magnetic_order": "none"}, "run_times": {"this_property": ["HSE06 single point with band energies, 2 runs (11 atoms): 15 s (18 k-points, bands at 4 k-points) and 19 s (30 k-points, bands at 7 k-points) on 16 vCPUs (Intel Xeon).", "HSE06+SOC single point with band energies (11 atoms, 18 k-points, bands at 4 k-points): 96 s on 16 vCPUs (Intel Xeon).", "Together these used 35 vCPU-minutes."]}}